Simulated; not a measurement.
{"what": "the Ga 2p XPS line, atom by atom", "series": ["the Ga 2p line in this stack, by the atom's bonds and depth, with typical atoms of the commonest and the most unlike bondings"], "stack": "amorphous Al₂O₃ on β-Ga₂O₃(-201)", "model": "The clean cell has 270 atoms and is 10.6 × 10.6 Å in the plane. It repeats 14 Å of β-Ga₂O₃ and 11 Å of amorphous Al₂O₃, with no vacuum. The periodic stack has 14 Å of β-Ga₂O₃(-201), at its own lattice, and 11 Å of amorphous Al₂O₃, with two abrupt interfaces and no hydrogen. The glass was melted and quenched between the crystal's faces, with springs to keep the crystal whole, on the learned potential NEP89, and then annealed on the learned potential PET-MAD, while a restraint kept the layers from polarising along the normal. This one was chosen from 8 that r²SCAN relaxed, by their energies, gaps, built-in fields and odd coordinations. r²SCAN aged it by keeping whichever of 350 local disturbances lowered it, and relaxed its atoms and its period. It keeps a mean in-plane tension of 4 GPa, the interfaces' own included. It is one model of many possible local structures. The Al₂O₃ has partly ordered, following the crystal, with its O in five planes, so it is no true glass, though its band edges are taken as the glass's.", "method": "XPS binding energies by ΔSCF in VASP 6.6.1, with plane waves to 420 eV and PAW potentials, in the screened hybrid HSE06, the meta-GGA r²SCAN and the GGA PBEsol, each self-consistent. A binding energy is the total energy with one core electron taken from one atom, less the ground state's, with the atoms held. The valence electrons relax about the hole. The hole is spherical and has no spin, and the other core electrons are frozen, so there are no multiplets, spin–orbit splittings, satellites or widths. The structures were relaxed beforehand in our DFT code's HSE06. The runs have the one k-point (¼, ¼, ¼). The electron leaves the cell, and the hole's periodic images are removed by this study's own solution of Komsa and Pasquarello's model, with the layers' calculated optical permittivities. That leaves a lone hole at its nearest interface, with the thick layer on each side going on for ever, and with any layer of under 8.5 Å between them as it is. No layer has free carriers. The PAW files are Al_GW, Ga_d and O. VASP's warning from BRMIX comes once, as a charged cell's run starts from neutral atoms' densities, and is harmless there. Where mixing didn't settle, a run went on by direct minimisation, and any error from FEXCP is that first try's.", "known_errors": "Against measurements, this study's HSE06 values (r²SCAN's at metals) were off on average by 0.32 eV (28.4%) in 55 shifts of atoms at interfaces or defects (with the right sign in 50 of the 51 of 0.3 eV or more), 0.33 eV (12.1%) in 16 shifts between layers (with the right sign in 16 of the 16 of 0.3 eV or more) and 0.42 eV (42% of a typical shift of 1 eV) in 38 lines counted from another element's or from a metal's Fermi level. Our marks are 25% with nine right signs in ten for each of the first two groups, and 0.5 eV for the third. By those, the first misses. Without GeO₂'s values, whose miss led us to change Ge's PAW file, the first group was 0.29 eV (26.6%) off, and the first misses. 49 more measured values have no calculated one. A measured peak's assignment to a bonding is itself often inferred, and some were measured on another shell, as Ga's and Ge's 3d. Of the shifts in the first two groups, Ga's 6 were 0.39 eV (55%) off, too small. As a test of the frozen core, HSE06's shifts between gas molecules were set against all-electron ΔSCF in PySCF: Ga 2p was, on average over 2 shifts, 0.08 eV (5%) too large. In r²SCAN, a cell of twice the area moved six shifts in three clean stacks by up to 0.04 eV (4% of a shift of 1 eV), and a 4 × 4 mesh of k-points by up to 0.01. A shift between two layers includes this model's interface dipole. Its error can only be judged from the band offsets, which have the functional's own error too. In our DFT code's HSE06 its barrier for holes from β-Ga₂O₃ into amorphous Al₂O₃, as a mean over its interfaces, is 0.77 eV (14% of the latter layer's calculated gap) under the median of 3 laboratories' measurements, which span 0.8 eV.", "conventions": "A shift is positive where the binding energy is higher, and counts from a layer's mean line in the clean stack: Ga 2p from that of the β-Ga₂O₃. A mean line is that of the layer's regular inner atoms, with their mean initial state and the mean screening of up to three of them. A shift's initial-state part is that of the core's Kohn–Sham level in the ground state, and its final-state part is the rest, which comes from how the hole is screened. Each binding energy is calculated as a difference from the same line in a gas. A shift uses no measured value. The valence edge of β-Ga₂O₃ is its bulk's, at the layer's middle in the clean stack, in each functional's own bands, and a crystal's includes spin–orbit coupling. Its distance from this cell's last filled level is our DFT code's, with r²SCAN's for PBEsol. A measurement from the Fermi level is higher by that level's height over the edge. An IAO charge is an atom's charge in our DFT code's intrinsic atomic orbitals, in HSE06, without the hole. Atoms keep their numbers in the clean stack. A depth counts from the plane that divides two layers, which an interface's own atoms can lie on either side of. Interface 1 is β-Ga₂O₃(-201) under amorphous Al₂O₃. Interface 2 is β-Ga₂O₃(-201) over amorphous Al₂O₃.", "mean_lines": [{"line": "Ga 2p", "layer": "β-Ga₂O₃", "inner_atoms": 30, "of_which_a_hole_counts_in_the_mean": 1, "shift_eV": "the zero", "Ga 2p binding energy from the valence edge of β-Ga₂O₃, less that of gaseous GaCl₃ from the vacuum, eV": {"HSE06": -11.45, "r²SCAN": -10.65, "PBEsol": -10.38}, "standard_deviation_of_their_initial_state_shifts_in_PBEsol_eV": 0.08, "slope_of_the_layer's_initial_state_shifts_along_z_in_PBEsol_eV_per_nm": -0.03, "part of the line that is screening by the other layers, in the continuum model, eV": 0.02}], "atoms_with_a_hole": [{"atom": "Ga30", "place": "7.0 Å into the β-Ga₂O₃ from interface 1", "bonds_angstrom": {"O85": 1.935, "O71": 1.946, "O80": 1.95, "O67": 2.008, "O69": 2.077, "O63": 2.078}, "iao_charge": 1.12, "Ga 2p shift, eV": {"HSE06": -0.04, "r²SCAN": -0.07, "PBEsol": -0.08}, "parts_of_PBEsol's_shift_eV": {"initial_state": -0.08, "final_state": 0.0}}, {"atom": "Ga39", "place": "5.2 Å into the β-Ga₂O₃ from interface 1", "bonds_angstrom": {"O76": 1.835, "O85": 1.835, "O89": 1.836, "O114": 1.869}, "iao_charge": 1.14, "Ga 2p shift, eV": {"HSE06": -0.11, "r²SCAN": -0.09, "PBEsol": -0.08}, "parts_of_PBEsol's_shift_eV": {"initial_state": 0.05, "final_state": -0.13}}, {"atom": "Ga2", "place": "0.1 Å into the β-Ga₂O₃ from interface 2", "bonds_angstrom": {"O149": 1.913, "O214": 1.928, "O141": 1.934, "O138": 2.011, "O267": 2.079, "O199": 2.218}, "iao_charge": 1.13, "Ga 2p shift, eV": {"HSE06": -0.28, "r²SCAN": -0.29, "PBEsol": -0.29}, "parts_of_PBEsol's_shift_eV": {"initial_state": -0.35, "final_state": 0.06}}, {"atom": "Ga1", "place": "0.4 Å into the β-Ga₂O₃ from interface 2", "bonds_angstrom": {"O139": 1.88, "O147": 1.892, "O146": 1.987, "O254": 2.017, "O204": 2.077}, "iao_charge": 1.13, "Ga 2p shift, eV": {"HSE06": -0.01, "r²SCAN": -0.02, "PBEsol": -0.04}, "parts_of_PBEsol's_shift_eV": {"initial_state": -0.06, "final_state": 0.02}}, {"atom": "Ga5", "place": "0.4 Å into the β-Ga₂O₃ from interface 2", "bonds_angstrom": {"O147": 1.831, "O142": 1.837, "O238": 1.908, "O133": 1.922}, "iao_charge": 1.16, "Ga 2p shift, eV": {"HSE06": 0.24, "r²SCAN": 0.26, "PBEsol": 0.22}, "parts_of_PBEsol's_shift_eV": {"initial_state": 0.25, "final_state": -0.03}}, {"atom": "Ga9", "place": "2.2 Å into the β-Ga₂O₃ from interface 2", "bonds_angstrom": {"O134": 1.908, "O124": 1.976, "O94": 1.979, "O138": 1.993, "O116": 2.081, "O119": 2.182}, "iao_charge": 1.12, "Ga 2p shift, eV": {"HSE06": -0.03, "r²SCAN": -0.05, "PBEsol": -0.06}, "parts_of_PBEsol's_shift_eV": {"initial_state": -0.07, "final_state": 0.01}}], "agreement_of_the_functionals_on_those_shifts": {"margin": 0.1, "all methods": {"on_each_atom's_sign": {"agree": 2, "disagree": 0, "too_close_to_tell": 4}, "on_each_pair's_order": {"agree": 9, "disagree": 0, "too_close_to_tell": 6}}, "r²SCAN against HSE06": {"on_each_atom's_sign": {"agree": 2, "disagree": 0, "too_close_to_tell": 4}, "on_each_pair's_order": {"agree": 9, "disagree": 0, "too_close_to_tell": 6}, "mean_difference": -0.005, "mean_absolute_difference_as_percent_of_the_mean_size": 15.5, "mean_absolute_difference_in_changes_between_atoms_as_percent_of_their_mean_size": 12.7}, "PBEsol against HSE06": {"on_each_atom's_sign": {"agree": 2, "disagree": 0, "too_close_to_tell": 4}, "on_each_pair's_order": {"agree": 9, "disagree": 0, "too_close_to_tell": 6}, "mean_difference": -0.0167, "mean_absolute_difference_as_percent_of_the_mean_size": 22.5, "mean_absolute_difference_in_changes_between_atoms_as_percent_of_their_mean_size": 14.4}}, "PBEsol's initial-state shifts of all the Ga atoms, with no hole": [{"layer": "β-Ga₂O₃", "bonded_to": "four O", "atoms": 26, "mean_eV": 0.03, "range_eV": [-0.24, 0.25]}, {"layer": "β-Ga₂O₃", "bonded_to": "five O", "atoms": 3, "mean_eV": 0.01, "range_eV": [-0.1, 0.19]}, {"layer": "β-Ga₂O₃", "bonded_to": "six O", "atoms": 31, "mean_eV": -0.11, "range_eV": [-0.42, 0.15]}], "median minutes for one hole on 32 CPUs, with each functional starting from the last one's orbitals": {"PBEsol": 6.4, "r²SCAN": 7.2, "HSE06": 39.6}, "run_times": ["single points of the ground state in VASP, in PBEsol, then r²SCAN, then HSE06 (270 atoms): 5,207 s on 32 vCPUs (AMD EPYC).", "single points with a core hole in VASP, in PBEsol, then r²SCAN, then HSE06, 6 runs (270 atoms): 2,920 to 6,120 s each on 32 vCPUs (AMD EPYC)."]}